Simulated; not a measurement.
{"formula": "Ac4NiGa3O12", "space_group": "I4/mmm", "property": "electric field gradients and quadrupole couplings", "method": {"name": "r²SCAN+U (U = 2.4 eV on Ni)", "program": "our DFT code", "known_error": "In our tests on 74 crystals, none a known magnet or with a U, 83 quadrupole couplings lay typically 10% from the measured ones, but small ones can be far off, and in four salts with nearly degenerate d orbitals Fe's Mössbauer splittings were mostly 1.6 to 3 times too large."}, "notes": ["The gradients are for atoms at rest. Vzz is the tensor's principal value of largest size. A coupling is the size of eQVzz/h, for the isotope's tabulated quadrupole moment Q (Stone, IAEA, INDC(NDS)-0833, 2021). A site's number counts its element's sites in the structure's order.", "The gradient at Ni is less sure than the known error says. In our repeats of gradients over 0.3 × 10²¹ V/m² that passed our other checks, our DFT code's and VASP's sizes differed by over a quarter at 17 of 48 sites of Ni and 12 of 44 of Ir, against 4% of all others.", "We haven't compared a gradient at Ac with measurement, so the known error doesn't cover it.", "The gradients are those of the magnetic state, whose order, uneven filling of the orbitals or slight distortion can give a site a gradient or an asymmetry that the structure's symmetry forbids. Where it makes a site's atoms differ, the largest is given. An NQR line leaves out the hyperfine field of that order, which would split it.", "The values leave out spin–orbit coupling.", "The remaining notes are on the crystal's structure and ground state.", "In our tests on oxides, the gap in r²SCAN with a U missed measured ones by 0.5 eV on average, and was about as often too wide as too narrow.", "r²SCAN+U can choose the wrong magnetic order, or give one to a crystal that really has none.", "With a U, an order of the d orbitals can distort a crystal far more than it really does."], "caution": "The crystal's structure or ground state is in some doubt; see the notes after the results.", "values": {"sites": {"Ni": {"Vzz_1e21_V_per_m2": 8.79, "asymmetry": 0.0, "isotope": "61Ni", "quadrupole_coupling_size_MHz": 34.4, "highest_NQR_line_MHz": 17.2}, "Ga1": {"Vzz_1e21_V_per_m2": 5.77, "asymmetry": 0.0, "Vzz_axis": "along c (towards a neighbouring O)", "isotope": "69Ga", "quadrupole_coupling_size_MHz": 23.9, "highest_NQR_line_MHz": 11.9}, "Ga2": {"Vzz_1e21_V_per_m2": 3.3, "asymmetry": 0.37, "Vzz_axis": "at right angles to c (towards a neighbouring O)", "isotope": "69Ga", "quadrupole_coupling_size_MHz": 13.7, "highest_NQR_line_MHz": 6.99}, "Ac": {"Vzz_1e21_V_per_m2": -2.79, "asymmetry": 0.76}, "O1": {"Vzz_1e21_V_per_m2": 6.33, "asymmetry": 0.0, "isotope": "17O", "quadrupole_coupling_size_MHz": 3.92, "highest_NQR_line_MHz": 1.18}, "O2": {"Vzz_1e21_V_per_m2": 11.5, "asymmetry": 0.0, "isotope": "17O", "quadrupole_coupling_size_MHz": 7.11, "highest_NQR_line_MHz": 2.13}, "O3": {"Vzz_1e21_V_per_m2": 7.3, "asymmetry": 0.09, "isotope": "17O", "quadrupole_coupling_size_MHz": 4.52, "highest_NQR_line_MHz": 1.35}, "O4": {"Vzz_1e21_V_per_m2": 6.08, "asymmetry": 0.1, "isotope": "17O", "quadrupole_coupling_size_MHz": 3.76, "highest_NQR_line_MHz": 1.13}}}, "structure": {"cell": {"a": 7.905, "c": 7.801}, "sites": [["Ni", "2a", 0, 0, 0], ["Ga", "2b", 0, 0, 0.5], ["Ga", "4c", 0, 0.5, 0], ["Ac", "8f", 0.25, 0.25, 0.25], ["O", "4d", 0, 0.5, 0.25], ["O", "4e", 0, 0, 0.2417], ["O", "8i", 0.2537, 0, 0], ["O", "8j", 0.2535, 0.5, 0]], "relaxed_in": "r²SCAN+U (U = 2.4 eV on Ni)", "starting_structure": "a calculated one from the Alexandria database"}, "ground_state": {"method": "r²SCAN+U", "program": "our DFT code", "energy_above_hull_meV_per_atom": 19, "magnetic_order": "antiferromagnetic"}, "notes_on_the_results": {"notes": ["By Löwdin's projections, Ga1's p orbital along the axis of Vzz holds 0.44 electrons, and the two across it 0.46 each on average; Ga2's p orbital along the axis of Vzz holds 0.45 electrons, and the two across it 0.46 each on average. These counts move charge from anions to cations, so they compare only between sites with like neighbours, and to about 0.03 electron. In our tests an imbalance of under 0.2 electron followed the gradient poorly.", "The remaining notes are on the crystal's structure and ground state.", "The crystal's relaxation began in space group Im-3m with 20 atoms in the primitive cell, and didn't keep that symmetry.", "The electrons with a U may settle in several states, and this is the lowest that a search found in this cell."]}, "run_times": {"this_property": ["Our DFT code, r²SCAN+U single point with electric field gradients (40 atoms, 5×5×5 k-mesh, spin-polarised): 1.9 min on 16 vCPUs (Intel Xeon).", "Our DFT code, r²SCAN+U single point (40 atoms, 5×5×5 k-mesh, spin-polarised): 1.8 min on 16 vCPUs (Intel Xeon).", "Together these used 59 vCPU-minutes."]}}